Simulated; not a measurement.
{"formula": "La5FeAg2", "space_group": "Pbam", "property": "electric field gradients and quadrupole couplings", "method": {"name": "r²SCAN", "program": "dft", "known_error": "In our tests on 74 crystals, none a known magnet or with a U, 83 quadrupole couplings lay typically 10% from the measured ones, but small ones can be far off, and in four salts with nearly degenerate d orbitals Fe's Mössbauer splittings were mostly 1.6 to 3 times too large."}, "notes": ["The gradients are for atoms at rest. Vzz is the tensor's principal value of largest size. A coupling is the size of eQVzz/h, for the isotope's tabulated quadrupole moment Q (Stone, IAEA, INDC(NDS)-0833, 2021). A site's number counts its element's sites in the structure's order.", "The remaining notes are on the crystal's structure and ground state.", "r²SCAN puts the magnetic metals Cr, Fe and Co too low in energy beside many of their compounds, so one that has been made can seem unstable, most of all where that element is among its competing phases.", "r²SCAN can give a metal moments that are too large, or that the real one lacks, and can choose the wrong order."], "caution": "Some of these results are doubtful; see the notes after them.", "values": {"sites": {"La1": {"Vzz_1e21_V_per_m2": 9.17, "asymmetry": 0.92, "Vzz_axis": "at 86° to its shortest bond (to Ag)", "isotope": "139La", "quadrupole_coupling_size_MHz": 45.7, "highest_NQR_line_MHz": 8.9}, "La2": {"Vzz_1e21_V_per_m2": 14.2, "asymmetry": 0.29, "Vzz_axis": "towards a neighbouring Fe", "isotope": "139La", "quadrupole_coupling_size_MHz": 70.6, "highest_NQR_line_MHz": 15.0}, "La3": {"Vzz_1e21_V_per_m2": 6.98, "asymmetry": 0.24, "Vzz_axis": "along a", "isotope": "139La", "quadrupole_coupling_size_MHz": 34.8, "highest_NQR_line_MHz": 7.4}, "Fe": {"Vzz_1e21_V_per_m2": 10.6, "asymmetry": 0.17}, "Ag": {"Vzz_1e21_V_per_m2": 5.1, "asymmetry": 0.98}}}, "structure": {"cell": {"a": 8.037, "b": 11.78, "c": 4.972}, "sites": [["La", "2a", 0, 0, 0], ["La", "4g", 0.1304, 0.3116, 0], ["La", "4h", 0.1853, 0.5777, 0.5], ["Fe", "2c", 0, 0.5, 0], ["Ag", "4h", 0.0833, 0.8398, 0.5]], "relaxed_in": "r²SCAN", "starting_structure": "a calculated one from the Alexandria database"}, "ground_state": {"method": "r²SCAN", "program": "dft", "energy_above_hull_meV_per_atom": 73, "magnetic_order": "antiferromagnetic"}, "notes_on_the_results": {"notes": ["At Fe and Ag, a coarser mesh of k-points may change the gradient by up to a quarter, or by 0.04 × 10²¹ V/m² where it is small.", "The gradients are those of the magnetic state, whose order, uneven filling of the orbitals or slight distortion can give a site a gradient or an asymmetry that the structure's symmetry forbids. Where it makes a site's atoms differ, the largest is given. Vzz runs from −5.07 to +5.10 at Ag. An NQR line leaves out the hyperfine field of that order, which would split it.", "Where the asymmetry is near 1, Vzz's sign and axis say little.", "The remaining notes are on the crystal's structure and ground state.", "The crystal's relaxation moved far from the starting structure."]}, "run_times": {"this_property": ["r²SCAN single point with electric field gradients, 6 runs (32 atoms, spin-polarised): from 2.9 min (60 k-points) to 11 min (144 k-points) on 16 vCPUs, summing to 38 min."]}}